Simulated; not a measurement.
{"formula": "CeTe3", "space_group": "Cmcm", "property": "relaxed structure and ground state", "method": {"name": "BEEF-vdW", "program": "VASP 6.6.1", "in_general": "The crystal is relaxed with density functional theory in VASP, a plane-wave PAW code, using BEEF-vdW, a nonlocal van der Waals functional that was trained on molecules, solids and surfaces, with spin. DFT starts from a learned potential's guess (PET-MAD or PET-OMat) where that lies near the starting structure, and from the starting structure too where the guess goes far. A few collinear magnetic orders are tried wherever a moment survives, and the relaxation keeps the starting symmetry unless such an order lowers it. All this is at 0 K, for perfectly ordered crystals, without zero-point energy, spin–orbit coupling or a Hubbard U. VASP gives the energies, forces and stresses, and our own optimiser moves the atoms and the cell, with the stress corrected for the finite cutoff.", "caveats": ["The ground state's runs didn't search the filling of the open d or f shell, so a state of lower energy, perhaps with a gap, may have been missed."]}, "notes": ["Ce's 4f electrons are in the valence. Functionals often place such levels poorly, and we haven't tested BEEF-vdW on them."], "caution": "Some of these results are doubtful; see the notes after them.", "structure": {"cell": {"a": 4.454, "b": 26.541, "c": 4.456}, "sites": [["Ce", "4c", 0, 0.1699, 0.25], ["Te", "4c", 0, 0.2955, 0.25], ["Te", "4c", 0, 0.5743, 0.25], ["Te", "4c", 0, 0.9258, 0.25]], "relaxed_in": "BEEF-vdW", "starting_structure": "a calculated one from the Materials Project", "before_relaxation": {"space_group": "Cmcm", "cell": {"a": 4.391, "b": 26.255, "c": 4.393}, "sites": [["Ce", "4c", 0, 0.1689, 0.25], ["Te", "4c", 0, 0.2951, 0.25], ["Te", "4c", 0, 0.5741, 0.25], ["Te", "4c", 0, 0.9261, 0.25]]}}, "values": {"volume_Å3_per_atom": 32.92, "density_g_per_cm3": 6.59, "formation_energy_eV_per_atom": -1.003, "band_gap_eV": 0.0, "magnetic_order": "antiferromagnetic", "net_spin_moment_μB_per_formula_unit": 0.0, "largest_atomic_spin_moment_μB": 0.92}, "notes_on_the_results": {"notes": ["Relaxed CeTe₃: space group Cmcm, 8 atoms in the primitive cell, 32.92 Å³ per atom, 6.59 g/cm³", "Neighbours: Ce has 9 Te at 3.28 to 3.38 Å. Te1 has 5 Ce (4 at 3.28 and 1 at 3.33 Å). Te2 has 4 Te at 3.15 Å and 2 Ce at 3.37 Å. Te3 has 4 Te at 3.15 Å and 2 Ce at 3.38 Å.", "The strongest bonds, judged by their lengths, form layers, and the shortest contact between those is Te–Te at 4.53 Å.", "Formation energy: −1.003 eV per atom, from fcc Ce (space group Fm-3m) and trigonal Te (space group P3_121).", "Magnetism: undecided, since the states that were compared may fill their orbitals differently. The results here are for the one that ends lowest, which is antiferromagnetic, with no net moment. Spins are parallel out to 4.45 Å, and opposed in all of the Ce–Ce pairs at 5.29 Å and in none at 6.30 Å. The spins form alternating (010) layers, 4.2 to 9.0 Å apart. The pairs that Te bridges at over 140° are Ce–Te–Ce at 6.30 Å (147°), all parallel. The moments within atomic spheres, whose radii are about 0.4 of each atom's shortest bond and so grow with it, are Ce ±0.92 μB.", "This is the lowest state found from nine collinear starts. On the structure to which parallel spins first relaxed, rougher runs with fewer k-points give the states these energies in meV per Ce, by the share of Ce–Ce pairs that are opposed: this order (none at 4.36 Å, none at 4.53 Å, all at 5.31 Å, none at 6.28 Å and all at 9.33 Å), −57; none at 4.36 Å, all at 4.53 Å, half at 5.31 Å, all at 6.28 Å and all at 9.33 Å, −4.6; none at 4.36 Å, all at 4.53 Å, half at 5.31 Å, all at 6.28 Å and none at 9.33 Å, −4.5; all at 4.36 Å, none at 4.53 Å, half at 5.31 Å, all at 6.28 Å and half at 9.33 Å, −0.8; parallel, 0. With each relaxed and with the full k-points, this state lies 62 meV per Ce below parallel spins. The list leaves out further states, from +9.9 up.", "In our runs on such 4f spins, the parallel order and the best opposed one mostly lie within a few meV, so a difference this large probably comes from another filling of the 4f orbitals. It isn't counted as a coupling of the spins, and the order is in doubt.", "Band gap (BEEF-vdW): none, so it is a metal. The density of states at the Fermi level, averaged over about 0.1 eV, is 0.88 per eV per atom."], "on_the_method": {"caveats": ["In our runs on such 4f spins, the parallel order and the best opposed one mostly lie within a few meV, so a difference this large probably comes from another filling of the 4f orbitals. It isn't counted as a coupling of the spins, and the order is in doubt."]}}, "run_times": {"this_calculation": ["VASP, BEEF-vdW single point, 7 runs (8 atoms, light settings): from 67 s (20 k-points, spin-polarised) to 6.1 min (160 k-points, spin-polarised) on 16 vCPUs, summing to 22 min.", "VASP, BEEF-vdW single point, 6 runs (16 atoms, spin-polarised, light settings): from 5.6 min (48 k-points) to 19 min (80 k-points) on 32 vCPUs, summing to 51 min.", "The learned potential PET-OMat, finite-difference Hessian to precondition DFT's relaxation, 4 runs (8 atoms): 8 to 9 s each on 4 vCPUs (Intel Xeon), summing to 33 s.", "VASP, BEEF-vdW relaxation, 4 runs (8 atoms, spin-polarised): from 11 min (96 k-points, 4 steps) to 31 min (243 k-points, 4 steps) on 16 vCPUs, summing to 97 min.", "VASP, BEEF-vdW single point with band energies (8 atoms, 243 k-points, bands at 96 k-points, spin-polarised): 8.8 min on 16 vCPUs (AMD EPYC).", "Together these used 61 vCPU-hours."]}}